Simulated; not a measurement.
{"formula": "Ca2Ni3Sn2", "space_group": "Pmma", "property": "optical response and colour of a metal", "method": {"name": "r²SCAN", "program": "dft", "known_error": "In our tests on 21 metals, its reflectance near 633 nm missed the measured one by 4 percentage points in the median, but by 19 to 28 in copper, TiN and AuAl₂, and in an earlier test by 38 in VN."}, "notes": ["The spectrum is that of independent particles, without local fields or spin–orbit coupling. The free electrons' damping isn't calculated, but taken as 0.1 eV. The transitions between bands are smeared by 0.1 eV, and their lifetimes, which would smooth peaks and dips, are left out.", "A reflectance is a flat surface's at normal incidence, and the colour is that of its mirror reflection in daylight. They and ε are means over polarisations. The film is free-standing and has that mean ε, and the sunlight is AM1.5G. The sphere is far smaller than the wavelength, and a value for a range is a mean over photon energy.", "The lowest plasmon is taken as the first energy at which ε₁ rises through zero with an ε₂ under 2, or under 5 if that zero is sharp. The strongest peak of energy loss can lie far higher. Over 8 eV ε₁ often grazes zero, so the plasmon can be many eV wide, and another zero could have counted. Its energy hasn't been tested against measurement."], "structure": {"cell": {"a": 9.292, "b": 4.248, "c": 7.27}, "sites": [["Ca", "2a", 0, 0, 0], ["Ca", "2f", 0.25, 0.5, 0.3465], ["Ni", "2e", 0.25, 0, 0.6867], ["Ni", "4j", 0.0764, 0.5, 0.6533], ["Sn", "2c", 0, 0, 0.5], ["Sn", "2f", 0.25, 0.5, 0.9121]], "relaxed_in": "r²SCAN", "starting_structure": "a calculated one, made by putting other elements into a structure from the Materials Project or the Crystallography Open Database and relaxing it with the learned potential PET-OMat"}, "values": {"unscreened_plasma_energy_of_free_electrons_eV": 2.93, "least_unscreened_plasma_energy_over_polarisations_eV": 1.33, "polarisation_of_plasmon_and_onset": "along b", "lowest_plasmon_eV": 12.86, "interband_onset_eV": null, "reflectance_percent": {"450 nm": 48, "550 nm": 53, "633 nm": 54, "650 nm": 55}, "permittivity_at_633_nm": {"ε1": -3.2, "ε2": 14}, "interband_ε2": {"0.5 eV": 51, "0.75 eV": 31, "1 eV": 31, "1.25 eV": 29, "1.5 eV": 21, "2 eV": 14, "3 eV": 6.5, "5 eV": 5.4}, "plasmonic_quality_−ε1/ε2_at_633_nm": 0.23, "colour_CIELAB": {"L*": 78, "a*": -3, "b*": 5, "C*": 6}, "sunlight_absorbed_by_an_opaque_piece_percent": 43, "daylight_through_a_10_nm_film_percent": 33, "width_of_hyperbolic_range_eV": 0.0, "absorption_of_a_small_sphere_in_water_um2_per_um3": {"400 to 700 nm": 28, "700 to 1350 nm": 5.9}, "mean_interband_ε2_from_800_to_2500_nm": 31}, "ground_state": {"method": "r²SCAN", "program": "dft", "energy_above_hull_meV_per_atom": 30, "magnetic_order": "none"}, "notes_on_the_results": {"notes": ["The free electrons' plasma energy is 2.93 eV (3.1 along a, 3.8 along b and 1.3 along c). The plasmon is given for light polarised along b, where the crystal conducts best. That polarisation's ε₁ first rises through zero at 3.43 eV, but with an ε₂ of 5.2 that is too damped to count as a plasmon. The lowest zero that is sharp, or has little loss, is the plasmon at 12.86 eV.", "For light polarised along b, the ε₂ of the transitions between bands is already over 1 at 0.3 eV, the lowest energy that is looked at, so no onset is given. A clear window, in which it stays under 1 just above the plasmon, is looked for only where the plasmon lies under 5 eV.", "At 633 nm, depending on the polarisation, it reflects 55% along a, 54% along b and 51% along c, a contrast of 4 points.", "Between 0.5 and 5 eV, a small sphere of it in water absorbs with its most prominent peak at 3.20 eV, where its cross-section for each volume is 50 μm² per μm³ and ε is −1.4 + 5.0i for the polarisation that absorbs most. By 5 eV that cross-section has risen further, to 68. The sphere's plasmon needs ε₁ near −3.5 and a small ε₂.", "From 4.19 eV to 5.56 eV, ε₁ is negative for one polarisation and positive for another, and that is the widest of several such stretches. But to count as hyperbolic it has to be larger in size than ε₂ in both, and no such range is 0.05 eV wide. Within that stretch it comes nearest at 5.08 eV, where ε is 0.90 + 4.0i along a, −0.03 + 6.1i along b and −0.90 + 5.6i along c."]}, "run_times": {"this_property": ["r²SCAN single point with independent-particle optics (14 atoms, 200 k-points, 100-point k-mesh for the optics, 236 bands, k·p interpolation between the k-points): 3.5 min on 4 vCPUs (AMD EPYC)."]}}